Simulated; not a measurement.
{"formula": "SrNi2Si2", "space_group": "Fddd", "property": "optical response and colour of a metal", "method": {"name": "r²SCAN", "program": "dft", "known_error": "In our tests on 21 metals, its reflectance near 633 nm missed the measured one by 4 percentage points in the median, but by 19 to 28 in copper, TiN and AuAl₂, and in an earlier test by 38 in VN."}, "notes": ["The spectrum is that of independent particles, without local fields or spin–orbit coupling. The free electrons' damping isn't calculated, but taken as 0.1 eV. The transitions between bands are smeared by 0.1 eV, and their lifetimes, which would smooth peaks and dips, are left out.", "A reflectance is a flat surface's at normal incidence, and the colour is that of its mirror reflection in daylight. They and ε are means over polarisations. The film is free-standing and has that mean ε, and the sunlight is AM1.5G. The sphere is far smaller than the wavelength, and a value for a range is a mean over photon energy. The dip is the lowest clear local minimum from 390 to 750 nm, and its place is only rough.", "The lowest plasmon is taken as the first energy at which ε₁ rises through zero with an ε₂ under 2, or under 5 if that zero is sharp. The strongest peak of energy loss can lie far higher. Over 8 eV ε₁ often grazes zero, so the plasmon can be many eV wide, and another zero could have counted. Its energy hasn't been tested against measurement."], "values": {"unscreened_plasma_energy_of_free_electrons_eV": 3.66, "least_unscreened_plasma_energy_over_polarisations_eV": 3.5, "polarisation_of_plasmon_and_onset": "none, as they are those of the mean ε", "lowest_plasmon_eV": 14.83, "interband_onset_eV": null, "reflectance_percent": {"450 nm": 41, "550 nm": 36, "633 nm": 52, "650 nm": 56}, "permittivity_at_633_nm": {"ε1": -3.8, "ε2": 6.4}, "dip_in_reflectance": {"wavelength_nm": 550, "reflectance_percent": 36}, "interband_ε2": {"0.5 eV": 91, "0.75 eV": 42, "1 eV": 27, "1.25 eV": 23, "1.5 eV": 12, "2 eV": 6.2, "3 eV": 6.4, "5 eV": 7.8}, "plasmonic_quality_−ε1/ε2_at_633_nm": 0.59, "colour_CIELAB": {"L*": 69, "a*": 9, "b*": -1, "C*": 9}, "sunlight_absorbed_by_an_opaque_piece_percent": 41, "daylight_through_a_10_nm_film_percent": 50, "width_of_hyperbolic_range_eV": 0.0, "absorption_of_a_small_sphere_in_water_um2_per_um3": {"400 to 700 nm": 29, "700 to 1350 nm": 6.8}, "mean_interband_ε2_from_800_to_2500_nm": 34}, "structure": {"origin_choice": 2, "cell": {"a": 5.819, "b": 10.117, "c": 11.754}, "sites": [["Sr", "8a", 0.125, 0.125, 0.125], ["Ni", "16g", 0.125, 0.125, 0.5103], ["Si", "16f", 0.125, 0.444, 0.125]], "relaxed_in": "r²SCAN", "starting_structure": "a calculated one from the Alexandria database"}, "ground_state": {"method": "r²SCAN", "program": "dft", "energy_above_hull_meV_per_atom": 34, "magnetic_order": "none"}, "notes_on_the_results": {"notes": ["The free electrons' plasma energy is 3.66 eV (3.6 along a, 3.5 along b and 3.9 along c). The mean ε₁ first rises through zero at 2.22 eV, but with an ε₂ of 6.9 that is too damped to count as a plasmon. The lowest zero that is sharp, or has little loss, is the plasmon at 14.83 eV.", "Up to 8 eV, the mean ε₂ of the transitions between bands has local peaks of 9.7 at 2.6 eV and 7.9 at 4.9 eV. It is already over 1 at 0.3 eV, the lowest energy that is looked at, so no onset is given. A clear window, in which it stays under 1 just above the plasmon, is looked for only where the plasmon lies under 5 eV.", "At 633 nm, depending on the polarisation, it reflects 50% along a, 49% along b and 56% along c, a contrast of 7 points.", "Between 0.5 and 5 eV, a small sphere of it in water absorbs with its most prominent peak at 2.00 eV, where its cross-section for each volume is 33 μm² per μm³ and ε is −2.4 + 5.4i for the polarisation that absorbs most. By 5 eV that cross-section has risen further, to 56. The sphere's plasmon needs ε₁ near −3.5 and a small ε₂.", "From 4.83 eV to 5.52 eV, ε₁ is negative for one polarisation and positive for another, and that is the widest of several such stretches. But to count as hyperbolic it has to be larger in size than ε₂ in both, and no such range is 0.05 eV wide. Within that stretch it comes nearest at 5.12 eV, where ε is 1.0 + 8.3i along a, −0.12 + 7.2i along b and −0.69 + 6.4i along c.", "The remaining notes are on the crystal's structure and ground state.", "The crystal lies 34 meV per atom above another structure of this formula, one built by analogy with a form of BaNi₂Si₂, in space group Cmcm."]}, "run_times": {"this_property": ["r²SCAN single point with independent-particle optics (10 atoms, 360 k-points, 138 bands, k·p interpolation between the k-points): 3.5 min on 4 vCPUs (Intel Xeon)."]}}